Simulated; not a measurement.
{"formula": "ZrS2", "space_group": "R-3m", "property": "spin–orbit splittings at the band edges", "method": {"name": "r²SCAN with spin–orbit coupling", "program": "dft", "known_error": "In our tests on 11 semiconductors with no atom heavier than tellurium, r²SCAN's split-off energies were typically 5% under the measured ones (in Carrier and Wei, arXiv:cond-mat/0403409), while its gaps are usually too narrow, and its spin splittings have had only one test against measurement (Sakano et al., arXiv:1205.3005)."}, "notes": ["The bands, and so the gap, were made self-consistent with spin–orbit coupling, with no atom moved.", "The crystal has an inversion, which with time reversal keeps every level twofold, so no band's spins are split.", "Coordinates of k are in the reciprocal axes of the conventional cell."], "caution": "The crystal's structure or ground state is in some doubt; see the notes after the results.", "values": {"r²SCAN_gap_without_the_coupling_eV": 1.11, "r²SCAN_gap_with_the_coupling_eV": 1.11, "valence_top_at": "near k = (0.06, 0.06, 0)", "conduction_bottom_at": "zone-boundary point k = (0, 0.5, 1)", "valence_spin_splitting_meV": 0, "valence_spin_splitting_coefficient_α_eV_Å": 0, "conduction_spin_splitting_meV": 0, "conduction_spin_splitting_coefficient_α_eV_Å": 0}, "measured": ["Measured on ZrS2 (1T, P-3m1): band gap 1.7 eV.", "Measured on ZrS2 (P-3m1): band gap 1.82 eV."], "structure": {"cell": {"a": 3.679, "c": 17.975}, "sites": [["Zr", "3a", 0, 0, 0], ["S", "6c", 0, 0, 0.2532]], "relaxed_in": "r²SCAN+rVV10", "starting_structure": "a calculated one from the Alexandria database"}, "ground_state": {"method": "r²SCAN+rVV10", "program": "dft", "energy_above_hull_meV_per_atom": 8, "magnetic_order": "none"}, "notes_on_the_results": {"notes": ["Without the coupling, neither edge is a threefold level that lies clear of the other bands, so no split-off energy is given.", "The remaining notes are on the crystal's structure and ground state.", "The crystal lies 8 meV per atom above another structure of this formula, in space group P-3m1.", "At its size, the gap in r²SCAN+rVV10 is typically 20 to 40% too narrow, by our tests, and can be under half the real one."]}, "run_times": {"this_property": ["r²SCAN single point, 2 runs (3 atoms): 6 s (108 k-points) and 6 s (500 k-points) on 4 vCPUs (AMD EPYC).", "r²SCAN single point with band energies, 2 runs (3 atoms, 108 k-points): 4 s (bands at 16 k-points) and 8 s (bands at 99 k-points) on 4 vCPUs (AMD EPYC).", "r²SCAN+SOC single point with band energies (3 atoms, 108 k-points, with a search for the band edges over many further k-points): 10 s on 4 vCPUs (AMD EPYC).", "Together these used 2.3 vCPU-minutes."]}}